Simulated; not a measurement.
{"property": "capture of carriers at a defect's level", "host": "α-Al₂O₃", "formula": "Al2O3", "space_group": "R-3c", "defect": "Te on a site of O", "symbol": "Te_O", "level": "(+4/+3)", "series": ["Capture at the levels of Te_O in α-Al₂O₃", "Capture at the (+4/+3) level of Te_O in α-Al₂O₃, alone and with a neighbouring defect", "Capture at the (+4/+3) level of defects on a site of O in α-Al₂O₃", "Capture at the (+4/+3) level of Te on an anion's site, in several hosts"], "method": "Every value is calculated by DFT, and not measured, in our plane-wave PAW DFT code. Each is under its method's name: the screened hybrid HSE06; DD-r²SCAN, which is r²SCAN with a share of 1/ε∞ = 0.322 of unscreened exact exchange; the middle-range hybrid HISS; or plain r²SCAN, whose gap is too narrow. The cell has 190 sites, on r²SCAN's lattice, with one mean-value k-point and smooth cutoffs centred on 510 eV (HSE06 and HISS) and 540 eV (DD-r²SCAN and r²SCAN). Each charge's start came from a search of many sites, shapes and spins in r²SCAN and HSE06. HSE06 relaxed those starts. To find two states that a downhill path joins, one charge's structure is then given the other charge and relaxed. Each method relaxed both states at those spins, and followed each along the line through the minima, with closed shells kept unpolarised. Lower electronic states were searched for at both minima's structures, and not at the other points. The points take a looser SCF tolerance than the default, which moved a test's energy by under 0.2 meV. Where the carrier leaves its orbital on the defect, the difference of the two curves is extended as a straight line. Levels have Kumagai and Oba's correction (Phys. Rev. B 89, 195205), and count from that method's own band edges. The ions beyond the cell are added, as a second vibration that a point charge displaces, to the relaxation energies, Huang–Rhys factors, light, barriers and cross-sections. Cross-sections follow Alkauskas, Yan and Van de Walle (Phys. Rev. B 90, 075202), on each method's anharmonic curves. All take HSE06's electron–phonon coupling with the bands within 26 meV of the edge, uncorrected for the cell's charge, and a point charge's Sommerfeld factor at HSE06's harmonic mean mass. That analysis is by our own code. There is no spin–orbit coupling, dispersion term, vibrational entropy or narrowing of the gap by vibrations.", "lab_check": {"result": "This kind missed most of the marks that were set before it was compared with measurements. Only its levels passed. The figures are HSE06's, mostly for Si, Ge and GaN, and no gate oxide or silicon nitride was checked.", "levels": "Passed in HSE06 and DD-r²SCAN, and missed in the other two. 55 of 57 were found, and missed by 0.13 eV on average (10% of the gap), and by up to 0.67. DD-r²SCAN's missed by 0.13, HISS's by 0.18 and r²SCAN's by 0.28. Differences within a host missed by 0.14 eV, which is 90% of their mean size, though those over 0.2 eV had the right sign in 93% of pairs. The only three in oxides (Ga₂O₃ and ZnO) were all about 0.4 eV too shallow (34 to 71% of their depth). HSE06's gaps of GaN and AlN are 8% too narrow, and the other hybrids' 5 to 16% too wide. Oxides' gaps may be further off.", "relaxation_energies": "Missed. 20 were too large by 0.17 eV on average (53% of the measured mean), as an offset and not a factor, and the other hybrids' were larger still. In GaN about 0.07 eV of that comes from how the measured ones are defined. Changes within a host were good to 28%, and those over 0.1 eV had the right sign in 96% of pairs. Ten phonon energies were 37% too low, largely as they leave out the ions beyond the cell.", "light": "Missed. All 16 energies were too low, by 0.45 eV on average (17%; DD-r²SCAN's missed by 12% and HISS's by 11%) and by up to 1.3 in ZnO, though changes over 0.2 eV within a host all had the right sign. Ten widths in GaN were within 11% on average, but their order was unreliable.", "cross_sections": "Missed badly. 30 of 44 got a value. The 16 that release under three times their relaxation energy were off by a median factor of 10, and by up to 10⁵. The other 14 were off by a median factor of about 6,000, and by up to 10¹⁰ or more, nearly all too low, as were all 7 at attractive centres.", "barriers": "Missed. The cross-sections' own had a value for only 11, which missed by 0.02 eV on average, or as much as their size. Of the 16 classical barriers on the curves, 8 were under 0.1 eV, and the rest were 0.12 to 2.3 eV. So a high barrier or a small cross-section here doesn't show that the real capture is slow."}, "known_error": "A random sample, of 69 levels of 25 defects, was repeated in HSE06 in a cell about twice as large, at one k-point. In gaps over 2 eV the levels moved by 0.3% of the gap on average, the relaxation energies by 1.5% of their mean and the barriers by 5% of theirs. In narrower gaps those were 1.3%, 7% and 27%, the last mostly in a few cases. Cross-sections typically moved under twofold, but at worst by over 10⁵ (in Ge). By the later, fuller set of those repeats, about one in nine distances between the minima, and one in seven Huang–Rhys factors, moved by 10% or more. Searching 26 crossings in all coordinates changed their barriers by about 20% of their mean, and lowered 5 by over 0.1 eV. In a small cell, VASP's HSE06 repeated 172 sums of the two relaxation energies to 0.3% of their mean in the wider gaps, and to 0.5% in the narrower. In one more it ended in another electronic state, and was 55% higher. A barrier that rests on an extended curve is rough. Searching 47 defects again, with three times the random moves, found a state that was over 0.1 eV lower at 5 of their 154 stable charges (3%), all in oxides.", "definitions": "Q is the mass-weighted distance along the straight line from the higher charge's minimum (x = 0) to the lower's (x = 1). A charge's relaxation energy is its energy at the other's structure above its own minimum. Its phonon energy is from the cell's curvature along Q about that minimum, and its Huang–Rhys factor counts the phonons in its relaxation. A barrier on the curves is the least classical energy at which the two states meet, with the carrier at its band's edge. Tunnelling or a crossing off the line can make a real activation energy far lower, and a repulsive centre's field adds to it. Marcus's is (released − λ)²/4λ, for the mean relaxation energy λ, where the two are within twofold. A capture is inverted if it releases more than the final charge's relaxation energy. Light's energies are vertical ones, between the level and that band's edge. They're given where they lie in the gap and both charges keep the carrier on the defect, and don't show that it glows. A width is at half height, for a Gaussian. It takes one vibration along the line for all those in the cell, and so is narrower than they would give wherever soft and stiff ones both take part. A cross-section is for direct capture by many phonons alone, into one final structure, and is the coefficient over √(3kT/m), with the density-of-states mass. It leaves out capture through excited or hydrogen-like states, other vibrations, Auger capture and light, so a real one can be far larger. The carrier is taken to be in its band, though many oxides trap holes by themselves. A host's atom between the sites, with an empty site beside it, has sometimes just swung aside by about 1 Å, with its bonds whole. A small v is a vacancy.", "notes_with_values_in_HSE06_unless_they_name_another_method": ["Some of these results are doubtful; see the notes after them."], "band_gap_eV": {"HSE06": 8.11, "DD-r²SCAN": 10.15, "HISS": 9.45, "r²SCAN": 7.15}, "level_above_valence_band_eV": {"HSE06": 3.39, "DD-r²SCAN": 4.42, "HISS": 4.08, "r²SCAN": 2.57}, "distance_between_the_minima_u½Å": {"HSE06": 2.94, "DD-r²SCAN": 2.99, "HISS": 3.01, "r²SCAN": 2.92}, "longest_move_of_an_atom_Å": {"HSE06": 0.23, "DD-r²SCAN": 0.23, "HISS": 0.23, "r²SCAN": 0.23}, "part_of_each_relaxation_energy_from_ions_beyond_the_cell_eV": 0.39, "states": [{"charge": 4, "net_spin_μB": 0, "structure_in_HSE06": "One Al lies between the sites, with 6 O at 1.82 to 2.16 Å and 1 Te at 2.60 Å. One Al lies between the sites, with 6 O at 1.80 to 2.06 Å. One Te lies between the sites, with 2 O at 1.89 to 1.90 Å and 4 Al at 2.60 to 2.97 Å. A 6-fold site of Al is empty, 1.45 Å from the Al, 4.17 Å from the Al and 1.20 Å from the Te. A 4-fold site of O is empty, 3.12 Å from the Al, 3.20 Å from the Al and 1.09 Å from the Te. A 6-fold site of Al is empty, 4.09 Å from the Al, 1.53 Å from the Al and 1.57 Å from the Te.", "relaxation_energy_eV": {"HSE06": 1.54, "DD-r²SCAN": 1.66, "HISS": 1.68, "r²SCAN": 1.46}, "phonon_energy_meV": {"HSE06": 34, "DD-r²SCAN": 35, "HISS": 35, "r²SCAN": 33}, "Huang_Rhys_factor": {"HSE06": 37.0, "DD-r²SCAN": 40.0, "HISS": 40.0, "r²SCAN": 36.0}}, {"charge": 3, "net_spin_μB": 1, "structure_in_HSE06": "One Al lies between the sites, with 6 O at 1.80 to 2.25 Å and 1 Te at 2.60 Å. One Al lies between the sites, with 6 O at 1.79 to 2.07 Å. One Te lies 0.86 Å from a 4-fold site of O, with 2 O at 1.95 to 2.05 Å and 5 Al at 2.59 to 3.06 Å. A 6-fold site of Al is empty, 1.38 Å from the Al, 4.17 Å from the Al and 1.32 Å from the Te. The two empty sites are 2.65 Å apart.", "relaxation_energy_eV": {"HSE06": 1.6, "DD-r²SCAN": 1.7, "HISS": 1.72, "r²SCAN": 1.56}, "phonon_energy_meV": {"HSE06": 34, "DD-r²SCAN": 35, "HISS": 35, "r²SCAN": 34}, "Huang_Rhys_factor": {"HSE06": 39.0, "DD-r²SCAN": 41.0, "HISS": 41.0, "r²SCAN": 38.0}}], "electron_capture": {"reaction": "Te_O(+4) + e⁻ → Te_O(+3)", "centre": "attractive", "energy_released_eV": {"HSE06": 4.72, "DD-r²SCAN": 5.73, "HISS": 5.37, "r²SCAN": 4.58}, "barrier_rests_on_an_extended_curve_in": "HSE06, DD-r²SCAN, HISS and r²SCAN", "barrier_on_the_curves_eV": {"DD-r²SCAN": "over 2.5"}, "Marcus's_barrier_eV": {"HSE06": 1.58, "DD-r²SCAN": 2.43, "HISS": 1.98, "r²SCAN": 1.56}, "emitted_light_eV": {"HSE06": 3.12, "DD-r²SCAN": 4.03, "HISS": 3.65, "r²SCAN": 3.02}, "its_width_at_0_K_eV": {"HSE06": 0.66, "DD-r²SCAN": 0.67, "HISS": 0.68, "r²SCAN": 0.66}, "absorbed_light_that_frees_the_carrier_eV": {"HSE06": 6.27, "DD-r²SCAN": 7.39, "HISS": 7.05, "r²SCAN": 6.04}, "doubts_on_the_cross_section": "An attractive centre often captures much faster through its hydrogen-like states.", "direct_multiphonon_cross_section_at_300_K_cm²": {"HSE06": "under 1e-24", "DD-r²SCAN": "under 1e-24", "HISS": "under 1e-24", "r²SCAN": "under 1e-24"}, "in_HSE06": {"coupling_eV_per_u½Å": 0.019, "coupling_taken_at": "Te_O(+3)", "Sommerfeld_factor_at_300_K": 40.0}}, "hole_capture": {"reaction": "Te_O(+3) + h⁺ → Te_O(+4)", "centre": "repulsive", "energy_released_eV": {"HSE06": 3.39, "DD-r²SCAN": 4.42, "HISS": 4.08, "r²SCAN": 2.57}, "Marcus's_barrier_eV": {"HSE06": 0.53, "DD-r²SCAN": 1.11, "HISS": 0.83, "r²SCAN": 0.18}, "emitted_light_eV": {"HSE06": 1.85, "DD-r²SCAN": 2.76, "HISS": 2.4, "r²SCAN": 1.11}, "its_width_at_0_K_eV": {"HSE06": 0.66, "DD-r²SCAN": 0.68, "HISS": 0.68, "r²SCAN": 0.64}, "absorbed_light_that_frees_the_carrier_eV": {"HSE06": 4.99, "DD-r²SCAN": 6.12, "HISS": 5.8, "r²SCAN": 4.13}, "doubts_on_the_cross_section": "A point charge overstates the repulsion of so heavy or weakly screened a carrier.", "direct_multiphonon_cross_section_at_300_K_cm²": {"HSE06": "under 1e-24", "DD-r²SCAN": "under 1e-24", "HISS": "under 1e-24", "r²SCAN": "under 1e-24"}, "in_HSE06": {"coupling_eV_per_u½Å": 0.0042, "coupling_taken_at": "Te_O(+4)", "Sommerfeld_factor_at_300_K": 5e-08}}, "agreement_between_methods": {"the_level_lies": {"in the gap's lower half": "HSE06, DD-r²SCAN, HISS and r²SCAN"}, "the_lower_barrier_on_the_curves_is": {"the hole's": "HSE06, DD-r²SCAN, HISS and r²SCAN"}, "the_electron's_capture_is": {"inverted": "HSE06, DD-r²SCAN, HISS and r²SCAN"}, "the_hole's_capture_is": {"inverted": "HSE06, DD-r²SCAN, HISS and r²SCAN"}, "range_of_λ_among_the_hybrids_as_percent_of_its_mean": 8}, "atoms_in_HSE06": {"orbital_that_takes_the_carrier": "By Löwdin's projections at x = 0.5 and one k-point, which can make like atoms differ, it has 40% on Te1 (mostly p), 16% on O7 (mostly p) and 15% on Al4 (mostly p), and 1% on the half of the atoms that is furthest from the defect.", "bonds_and_near_distances_that_change_most_Å_from_+4_to_+3": ["Al4–Te1 2.829 → 2.587", "Al3–Te1 2.834 → 2.640", "O7–Te1 1.889 → 2.054", "Al5–Te1 3.204 → 3.337", "O12–Al1 2.088 → 2.204", "Al6–O13 2.089 → 1.987"], "columns": "atom | place at x = 0, in Å from the defect's middle | move to x = 1, in Å | moments at x = 0 and 1, in μB | Bader charges likewise", "nearest_atoms": ["Al1 | -0.28 0.03 -2.75 | 0.03 -0.01 0.07 | 0.00 0.01 | 2.56 2.56", "Al2 | -0.31 -0.01 2.87 | -0.01 0.00 -0.01 | 0.00 0.00 | 2.57 2.57", "Te1 | 0.07 -0.01 -0.17 | 0.23 0.02 0.03 | 0.00 0.41 | 1.10 0.46", "O3 | 0.63 -1.46 2.29 | -0.01 -0.02 0.04 | 0.00 0.01 | -1.73 -1.73", "O5 | 0.46 -1.58 -2.26 | -0.01 -0.03 -0.04 | 0.00 0.03 | -1.71 -1.73", "O7 | -1.11 -1.47 0.04 | -0.03 0.02 -0.03 | 0.00 0.16 | -1.44 -1.49", "O8 | -1.16 1.39 0.14 | 0.07 -0.04 -0.02 | 0.00 0.01 | -1.44 -1.46", "O9 | -1.01 -1.36 4.25 | -0.01 0.00 0.01 | 0.00 0.00 | -1.73 -1.73", "O10 | 1.21 0.07 4.25 | 0.00 0.00 0.01 | 0.00 0.00 | -1.73 -1.74", "O11 | -1.13 1.28 4.25 | -0.01 0.00 0.00 | 0.00 0.00 | -1.73 -1.73", "Al3 | 2.15 -1.52 1.02 | -0.04 -0.01 -0.01 | 0.00 0.04 | 2.56 2.55", "O12 | -1.01 1.36 -4.19 | -0.02 0.03 -0.04 | 0.00 0.00 | -1.73 -1.73", "Al4 | 2.25 1.59 -1.00 | -0.07 0.00 0.05 | 0.00 0.12 | 2.56 2.53", "Al5 | -2.73 1.38 -0.85 | 0.06 -0.03 0.01 | 0.00 0.00 | 2.59 2.59", "Al6 | 2.06 4.22 -1.33 | -0.01 0.00 0.01 | 0.00 0.00 | 2.59 2.59"]}, "curves_in_HSE06": {"columns": "x | Q in u½Å | the cell's energy in eV above its own minimum, of Te_O(+4) | of Te_O(+3). Brackets mark a point that the curve leaves out, as one charge's electrons are changing their state there or before it, and a dash one that wasn't obtained.", "points": ["-1.44 | -4.24 | 2.600 | –", "-1.06 | -3.12 | 1.403 | –", "-0.70 | -2.06 | 0.605 | –", "-0.34 | -1.01 | 0.144 | (1.914)", "0.00 | 0.00 | 0.000 | 1.207", "0.25 | 0.73 | 0.075 | 0.687", "0.50 | 1.47 | 0.294 | 0.306", "0.75 | 2.20 | 0.654 | 0.076", "1.00 | 2.94 | 1.147 | 0.000", "1.34 | 3.93 | 2.015 | 0.140", "1.70 | 5.00 | 3.186 | 0.598", "2.07 | 6.09 | 4.620 | 1.398", "2.47 | 7.25 | (6.349) | 2.600"]}, "host_crystal": {"primitive_cell_Å": ["-4.7596 0.0000 0.0000", "2.3798 -4.1219 0.0000", "-2.3798 1.3740 4.3321"], "supercell_matrix": [[-2, -3, -1], [0, 2, -1], [3, 0, -1]], "nearest_image_Å": 12.7, "means_over_directions_in_r²SCAN": {"optical_permittivity": 3.1, "static_permittivity": 10.1, "mean_longitudinal_optical_phonon_meV": 108}, "masses_of_one_band_and_valley_in_HSE06": {"electron": {"density_of_states": 0.38, "harmonic_mean": 0.38}, "hole": {"density_of_states": 2.1, "harmonic_mean": 0.9}}}, "notes_on_the_results": {"notes_with_values_in_HSE06_unless_they_name_another_method": ["In Te_O(+4), Te has left its site.", "Te_O(+3) is never the lowest charge (a negative U), by at least 0.18 eV: +4 and +2 are equal at 3.21 eV from the valence band's edge.", "In HSE06, DD-r²SCAN, HISS and r²SCAN the charge correction of Te_O(+4) is large or fits poorly, so the level is less sure."]}, "run_times": ["HSE06 relaxation and search for lower electronic states in our DFT code, 3 runs (190 atoms): 22 to 30 s each on one H100.", "HSE06 in our DFT code: both charges' relaxations, the points of both curves, and the searches for lower electronic states (190 atoms): 134 s on one H100.", "HSE06 relaxation of the perfect supercell, and band edges in the primitive cell, in our DFT code (190 atoms): 22 s on one H200.", "HSE06 electron–phonon couplings with the band edges in our DFT code (190 atoms): 101 s on one H100.", "DD-r²SCAN in our DFT code: both charges' relaxations, the points of both curves, and the searches for lower electronic states (190 atoms): 251 s on one H100.", "DD-r²SCAN relaxation of the perfect supercell, and band edges in the primitive cell, in our DFT code (190 atoms): 14 s on one H200.", "HISS in our DFT code: both charges' relaxations, the points of both curves, and the searches for lower electronic states (190 atoms): 188 s on one H100.", "HISS relaxation of the perfect supercell, and band edges in the primitive cell, in our DFT code (190 atoms): 28 s on one H200.", "r²SCAN in our DFT code: both charges' relaxations, the points of both curves, and the searches for lower electronic states (190 atoms): 612 s on 32 vCPUs (AMD EPYC 9755).", "r²SCAN relaxation of the perfect supercell, and band edges in the primitive cell, in our DFT code (190 atoms): 12 s on 32 vCPUs (AMD EPYC)."]}